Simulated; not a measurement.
{"formula": "SrSb2O6", "space_group": "P-31m", "property": "Seebeck coefficient against doping and temperature", "of": {"carriers": "holes"}, "method": {"name": "Boltzmann equation at a constant relaxation time, on r²SCAN's bands with spin–orbit coupling", "program": "The DFT code and BoltzTraP2 26.3.1"}, "notes": ["BoltzTraP2 interpolated the bands from 65 k-points that symmetry leaves distinct, and misses further points near the edges by about 3 meV.", "Each mass is that of one parabolic band with as many holes and the same conductivity or Seebeck coefficient.", "The values without an axis are for grains of all orientations side by side.", "While one sign of carrier conducts, the coefficient depends on how the relaxation time changes with energy, and not on its length. The second set of values has scattering in proportion to the density of states, which in doped crystals missed measurements by more, nearly always falling short, and sometimes had the wrong sign.", "Doping only moves the Fermi level in the static crystal's bands, which is crude at 10²¹ per cm³. Phonon drag and polarons are left out, and whether the crystal can be so doped or so heated isn't calculated.", "The remaining notes are on the crystal's structure and ground state.", "The gap in r²SCAN is typically 20 to 30% too narrow, by our tests."], "caution": "Some of these results are doubtful; see the notes after them.", "structure": {"cell": {"a": 5.291, "c": 5.397}, "sites": [["Sr", "1a", 0, 0, 0], ["Sb", "2d", "1/3", "2/3", 0.5], ["O", "6k", 0.3771, 0, 0.2951]], "relaxed_in": "r²SCAN", "starting_structure": "a measured one from the Crystallography Open Database"}, "values": {"net_doping_per_cm3": [1e+18, 1e+19, 1e+20, 1e+21], "seebeck_coefficient_microvolt_per_K": {"300 K": [769, 571, 373, 184], "600 K": [847, 649, 451, 255], "900 K": [893, 694, 496, 299]}, "seebeck_coefficient_with_scattering_by_density_of_states_microvolt_per_K": {"300 K": [706, 508, 311, 126], "600 K": [797, 599, 401, 208], "900 K": [860, 662, 464, 269]}, "seebeck_coefficient_by_axis_microvolt_per_K": {"a": {"300 K": [776, 578, 380, 193], "600 K": [862, 664, 466, 271], "900 K": [912, 713, 515, 318]}, "c": {"300 K": [764, 566, 368, 177], "600 K": [834, 636, 438, 241], "900 K": [874, 676, 478, 280]}}, "conductivity_over_relaxation_time_1e18_per_ohm_m_s": {"300 K": [0.0053, 0.053, 0.53, 4.9], "600 K": [0.0036, 0.036, 0.35, 3.4], "900 K": [0.0026, 0.026, 0.26, 2.5]}, "conductivity_over_relaxation_time_by_axis_1e18_per_ohm_m_s": {"a": {"300 K": [0.0034, 0.034, 0.33, 3.2], "600 K": [0.0025, 0.025, 0.24, 2.4], "900 K": [0.002, 0.02, 0.2, 1.9]}, "c": {"300 K": [0.0092, 0.092, 0.92, 8.5], "600 K": [0.0058, 0.058, 0.57, 5.4], "900 K": [0.004, 0.04, 0.4, 3.8]}}, "fermi_level_below_the_valence_band_top_eV": {"300 K": [-0.17, -0.11, -0.05, 0.02], "600 K": [-0.4, -0.28, -0.17, -0.04], "900 K": [-0.66, -0.48, -0.3, -0.12]}, "conductivity_mass_in_electron_masses": {"300 K": [5.3, 5.3, 5.3, 5.7], "600 K": [7.9, 7.9, 7.9, 8.4], "900 K": [11, 11, 11, 11]}, "seebeck_mass_in_electron_masses": {"300 K": [8.4, 8.4, 8.4, 8.3], "600 K": [7.7, 7.7, 7.7, 7.6], "900 K": [7.3, 7.3, 7.3, 7.3]}, "highest_power_factor_over_relaxation_time_1e10_W_per_m_K2_s": {"300 K": 17, "600 K": 22, "900 K": 23}, "doping_at_that_power_factor_per_cm3": {"300 K": 1e+21, "600 K": 1e+21, "900 K": 1e+21}, "seebeck_coefficient_at_that_power_factor_microvolt_per_K": {"300 K": 184, "600 K": 255, "900 K": 299}, "gap_of_these_bands_eV": 3.74}, "ground_state": {"method": "r²SCAN", "program": "dft", "energy_above_hull_meV_per_atom": 0, "magnetic_order": "none"}, "notes_on_the_results": {"notes": ["The holes are so heavy that they may hop rather than move in bands, which the calculation assumes.", "The bands have a gap of 3.74 eV, against a gap of 3.73 eV without spin–orbit coupling.", "Within 0.3 eV of their top, the valence bands have maxima at a point near k = (0.33, 0.33, 0.24) (2 valleys), at a point near k = (0.33, −0.17, 0.11) (6 valleys, 0.15 eV lower), at A (one valley, 0.18 eV lower) and at a point near k = (0.67, −0.33, 0.22) (2 valleys, 0.20 eV lower). Here k is in the reciprocal axes of the conventional cell. Valleys with a barrier of under 15 meV between them count as one.", "The highest power factor is sought among the dopings of 10¹⁷ to 10²¹ per cm³ that give the coefficient the carriers' own sign, and leave the Fermi level within 0.5 eV of the gap. At 300, 600 and 900 K it is still rising at one of those limits."], "on_the_method": {"known_error": "In our only tests with gaps over 1 eV in r²SCAN, on three oxides and TiCoSb, whose gaps reach 2.2 eV, it fell short of all 14 measured coefficients, typically by a third."}}, "run_times": {"this_property": ["r²SCAN+SOC single point with band energies, 2 runs (9 atoms, 81 k-points): 8 s (bands at 44 k-points) and 11 s (bands at 55 k-points) on 16 vCPUs (AMD EPYC).", "r²SCAN+SOC single point with band energies (9 atoms, 81 k-points, bands at 6 k-points): 13 s on 4 vCPUs (AMD EPYC).", "BoltzTraP2, band interpolation and Boltzmann transport (9 atoms, 11 bands, 65 irreducible k-points): 8 s on 4 vCPUs (Intel Xeon).", "BoltzTraP2, band interpolation and search for valleys (9 atoms, 11 bands, 65 irreducible k-points): 3 s on 4 vCPUs (Intel Xeon).", "Together these used 6.7 vCPU-minutes."]}}